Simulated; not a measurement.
{"formula": "Sb2SeS2", "space_group": "Pnma", "property": "surface energy and band edges", "of": {"face": "(1 1 0)", "termination": "S, with Sb2SeS at 1.13 Å beneath it as cut"}, "method": {"name": "r²SCAN+rVV10 on a slab", "program": "dft"}, "notes": ["The cut isn't flat, but goes round some atoms.", "The cut breaks 8.3 Sb–S (2.77 to 2.98 Å) bonds per nm², besides 1.7 Sb–S (3.21 Å) and 1.7 Sb–Se (3.43 Å) contacts, for the two new faces together.", "The slab is bare and stoichiometric. A learned potential (PET-OMat) chose its cut and starting positions, from which r²SCAN+rVV10 relaxed it, with its middle held.", "The values leave out spin–orbit coupling.", "The remaining notes are on the crystal's structure and ground state.", "Without spin–orbit coupling, a narrow gap in r²SCAN+rVV10 of a compound of Sb, Te, Hg or Tl can be too wide as well as too narrow."], "caution": "Some of these results are doubtful; see the notes after them.", "values": {"surface_energy_J_per_m2": null, "ionisation_energy_eV": null, "electron_affinity_eV": null}, "structure": {"cell": {"a": 8.658, "b": 5.49, "c": 11.823}, "sites": [["Sb", "4c", 0.138, 0.25, 0.2345], ["Sb", "4c", 0.1504, 0.25, 0.9054], ["Se", "4c", 0.3411, 0.25, 0.0732], ["S", "4c", 0.3635, 0.25, 0.7662], ["S", "4c", 0.4018, 0.25, 0.3962]], "relaxed_in": "r²SCAN+rVV10", "starting_structure": "a calculated one from the Alexandria database", "slab": {"atoms": 100, "thickness_A": 23.2, "surface_cell": {"a": 10.25, "b": 11.82, "gamma": 90.0}}}, "ground_state": {"method": "r²SCAN+rVV10", "program": "dft", "energy_above_hull_meV_per_atom": 89, "magnetic_order": "none"}, "notes_on_the_results": {"notes": ["More than 3.5 Å below the face, neighbouring atoms move 0.5 Å against each other as the slab relaxes, so it may no longer be a piece of this crystal. So its figures are unreliable, and none is given as a value.", "The remaining notes are on the crystal's structure and ground state.", "Another structure of this formula, one built by analogy with a form of Sb₂Te₂Se, in space group R-3m, whose strongest bonds, judged by their lengths, form layers, lies 13 meV per atom below the crystal."], "on_the_method": {"known_error": "None applies, since it gives no value."}}, "run_times": {"this_property": ["The learned potential PET-OMat, first guess at the structure, which DFT may not use (20 atoms): 12 s on 4 vCPUs (AMD EPYC).", "The learned potential PET-OMat, screening and relaxations of candidate slabs, 3 runs (at most 128 atoms): from 1.7 min (1 face) to 12 min (16 faces) on 16 vCPUs (AMD EPYC), summing to 16 min.", "r²SCAN+rVV10 relaxation in a fixed cell, 8 runs (cell with vacuum): from 28 s (40 atoms, 10 k-points, 5 steps) to 4.4 min (100 atoms, 6 k-points, 9 steps) on 16 vCPUs (AMD EPYC), summing to 13 min.", "r²SCAN+rVV10 single point, 13 runs: from 10 s (20 atoms, 72 k-points) to 96 s (100 atoms, 9 k-points, cell with vacuum) on 16 vCPUs (AMD EPYC), summing to 7.9 min.", "r²SCAN+rVV10 single point with band energies, 5 runs: from 10 s (20 atoms, 54 k-points, bands at 1 k-point) to 4.2 min (100 atoms, 9 k-points, bands at 12 k-points, cell with vacuum) on 16 vCPUs (AMD EPYC), summing to 9.8 min.", "r²SCAN+rVV10 single point with band energies (20 atoms, 32 k-points, bands at 1 k-point): 19 s on 4 vCPUs (AMD EPYC).", "HSE06 single point with band energies (20 atoms, 32 k-points, bands at 3 k-points): 56 s on 32 vCPUs (AMD EPYC).", "HSE06 single point, 2 runs (40 atoms, cell with vacuum): 67 s (4 k-points) and 1.7 min (6 k-points) on 16 vCPUs (AMD EPYC).", "Together these used 14 vCPU-hours.", "These runs were for 4 cuts of its faces together."]}}